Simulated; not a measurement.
{"series": "A molecule parts over two of the surface's atoms (the proton's relay: none; the surface: hydroxylated bixbyite In₂O₃(111), with 3.4 bridging OH per nm²; the atoms to which its halves are drawn: In and OH)", "what_changes": "the etchant", "about": "These values are gathered from the members' own records, and the series may have further members that aren't given here. A pair of members is compared in the methods that have both. The methods disagree on it if two put it in opposite orders, each by more than any stated margin, and it's otherwise too close to tell if one is within that margin. Signs are counted likewise. A percentage is null where the mean size is within the margin. Agreement between methods doesn't show that they're right.", "quantities": [{"quantity": "the largest rise on the whole way from the reactants to the products, any desorption included, in eV", "methods_and_checks": ["Plane-wave PAW DFT on slabs in VASP 6.6.1, with no zero-point terms. A learned potential proposed the structures, r²SCAN+rVV10 converged them, and any other method is a single point on those. This sort of step hasn't been checked against measurements. Where 17 saddles from the same search were set against experiments, mostly for small molecules on silicon and metals, r²SCAN+rVV10's energy from the gas was off by 0.38 eV on average (70% of their mean size), and too low in 16. These checks, and any counts of repeated searches, are from calculations in our DFT code, another code. The quickest 26 of 28 steps that were searched afresh in both codes had the same sort of outcome, though in one a search found only a part of the path. Their r²SCAN+rVV10 barriers and other energies differed by a mean 0.018 eV (under 2%), and by at most 0.05 eV but for two reaction energies (0.13 and 0.28 eV), whose searches probably found different products. The other 2 weren't compared. RPBE has no dispersion term, so can put a state that dispersion binds, as it does a large adsorbed molecule, far too high. The methods' agreement is therefore also counted without it."], "members": [{"member": "HBr", "note": "No saddle was found. In r²SCAN+rVV10 its surface after the step lies 0.46 eV above the lowest product found, so a better way to the gas may need up to that much less.", "r²SCAN+rVV10": 1.05, "HSE06-D3(BJ)": 0.97, "rev-vdW-DF2": 0.9, "RPBE": 0.55}, {"member": "HF", "note": "A path with no barrier was found. The rise from the adsorbed complex is unknown."}, {"member": "HI", "note": "No saddle was found. In r²SCAN+rVV10 its surface after the step lies 0.43 eV above the lowest product found, so a better way to the gas may need up to that much less.", "r²SCAN+rVV10": 1.03, "HSE06-D3(BJ)": 0.95, "rev-vdW-DF2": 0.88, "RPBE": 0.52}], "agreement": {"margin": 0.03, "all methods but RPBE": {"on_each_member's_sign": {"agree": 2, "disagree": 0}, "on_each_pair's_order": {"agree": 0, "disagree": 0, "too_close_to_tell": 1}}, "all methods": {"on_each_member's_sign": {"agree": 2, "disagree": 0}, "on_each_pair's_order": {"agree": 0, "disagree": 0, "too_close_to_tell": 1}}, "HSE06-D3(BJ) against r²SCAN+rVV10": {"on_each_member's_sign": {"agree": 2, "disagree": 0}, "on_each_pair's_order": {"agree": 0, "disagree": 0, "too_close_to_tell": 1}, "mean_difference": -0.08, "mean_absolute_difference_as_percent_of_the_mean_size": 7.7, "mean_absolute_difference_in_changes_between_members_as_percent_of_their_mean_size": null}, "rev-vdW-DF2 against r²SCAN+rVV10": {"on_each_member's_sign": {"agree": 2, "disagree": 0}, "on_each_pair's_order": {"agree": 0, "disagree": 0, "too_close_to_tell": 1}, "mean_difference": -0.15, "mean_absolute_difference_as_percent_of_the_mean_size": 14.4, "mean_absolute_difference_in_changes_between_members_as_percent_of_their_mean_size": null}, "RPBE against r²SCAN+rVV10": {"on_each_member's_sign": {"agree": 2, "disagree": 0}, "on_each_pair's_order": {"agree": 0, "disagree": 0, "too_close_to_tell": 1}, "mean_difference": -0.505, "mean_absolute_difference_as_percent_of_the_mean_size": 48.6, "mean_absolute_difference_in_changes_between_members_as_percent_of_their_mean_size": null}}}, {"quantity": "the reaction energy, in eV", "methods_and_checks": ["Plane-wave PAW DFT on slabs in VASP 6.6.1, with no zero-point terms. A learned potential proposed the structures, r²SCAN+rVV10 converged them, and any other method is a single point on those. This sort of step hasn't been checked against measurements. Where 17 saddles from the same search were set against experiments, mostly for small molecules on silicon and metals, r²SCAN+rVV10's energy from the gas was off by 0.38 eV on average (70% of their mean size), and too low in 16. These checks, and any counts of repeated searches, are from calculations in our DFT code, another code. The quickest 26 of 28 steps that were searched afresh in both codes had the same sort of outcome, though in one a search found only a part of the path. Their r²SCAN+rVV10 barriers and other energies differed by a mean 0.018 eV (under 2%), and by at most 0.05 eV but for two reaction energies (0.13 and 0.28 eV), whose searches probably found different products. The other 2 weren't compared. RPBE has no dispersion term, so can put a state that dispersion binds, as it does a large adsorbed molecule, far too high. The methods' agreement is therefore also counted without it."], "members": [{"member": "HBr", "note": "It's to the lowest product found, which is at another bond or site than the path. The path's own is -0.81 eV in r²SCAN+rVV10.", "r²SCAN+rVV10": -1.27, "HSE06-D3(BJ)": -1.47, "rev-vdW-DF2": -1.19, "RPBE": -1.04}, {"member": "HF", "r²SCAN+rVV10": -0.41, "HSE06-D3(BJ)": -0.38, "rev-vdW-DF2": -0.38, "RPBE": -0.48}, {"member": "HI", "note": "It's to the lowest product found, which is at another bond or site than the path. The path's own is -0.97 eV in r²SCAN+rVV10.", "r²SCAN+rVV10": -1.4, "HSE06-D3(BJ)": -1.68, "rev-vdW-DF2": -1.32, "RPBE": -1.09}], "agreement": {"margin": 0.03, "all methods but RPBE": {"on_each_member's_sign": {"agree": 3, "disagree": 0}, "on_each_pair's_order": {"agree": 3, "disagree": 0}}, "all methods": {"on_each_member's_sign": {"agree": 3, "disagree": 0}, "on_each_pair's_order": {"agree": 3, "disagree": 0}}, "HSE06-D3(BJ) against r²SCAN+rVV10": {"on_each_member's_sign": {"agree": 3, "disagree": 0}, "on_each_pair's_order": {"agree": 3, "disagree": 0}, "mean_difference": -0.15, "mean_absolute_difference_as_percent_of_the_mean_size": 16.6, "mean_absolute_difference_in_changes_between_members_as_percent_of_their_mean_size": 31.3}, "rev-vdW-DF2 against r²SCAN+rVV10": {"on_each_member's_sign": {"agree": 3, "disagree": 0}, "on_each_pair's_order": {"agree": 3, "disagree": 0}, "mean_difference": 0.0633, "mean_absolute_difference_as_percent_of_the_mean_size": 6.2, "mean_absolute_difference_in_changes_between_members_as_percent_of_their_mean_size": 5.1}, "RPBE against r²SCAN+rVV10": {"on_each_member's_sign": {"agree": 3, "disagree": 0}, "on_each_pair's_order": {"agree": 3, "disagree": 0}, "mean_difference": 0.157, "mean_absolute_difference_as_percent_of_the_mean_size": 19.8, "mean_absolute_difference_in_changes_between_members_as_percent_of_their_mean_size": 38.4}}}]}